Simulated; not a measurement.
{"material": "R-3m Sb(0001) on Cmce Ga(100)", "family": "joints between two conductors", "design": {"substrate": "Ga", "film": "Sb", "fit": 1}, "method": "One abrupt interface between two stoichiometric slabs in vacuum, at 0 K, with the film strained to the substrate. Indices are on the axes of each space group's standard setting. Each crystal was relaxed beforehand in r²SCAN+rVV10 in VASP. The learned potential PET-MAD ranked its faces and endings, and with D3 chose the arrangement, and but for magnetic metals and some other magnets set the film's thinning and inner displacements and each slab's far face, which DFT holds as they are. r²SCAN+rVV10 in our DFT code (PAW, 480 eV, dipole correction) relaxed up to 6 Å on each side of the interface, and the same atoms of each slab alone, for up to three pairs of endings. The values are those of the pair with the highest work of separation less the cost of its two cuts, which is the potential's less what the bare slabs gain in DFT.", "check_against_measurements": {"summary": "The works were compared with published values for 30 pairs. The 6 pairs of solid elements, whose values rest on estimated surface energies, were 0.27 J/m² off (root mean square), but the 24 of a metal on a carbide, nitride or boride, mostly measured as liquid drops and then raised by 28% (the median by which the solid metals' calculated surface energies exceed their liquids' measured surface tensions), were 1.3 J/m² too high on average, and their differences hardly beat predicting none (1.15 against 1.26 J/m²). The work functions of 41 faces, nearly all of elements, were 0.31 eV off, and 0.11 eV too low on average. Works between other compounds, and the distance, are unchecked. About a fifth of the library was added after this comparison: most of its magnets, ordered alloys and semimetals, every crystal of over 24 atoms, and those with Pr, Nd or a noble gas.", "properties": {"work of separation": {"bar": "missed, with an error in a change of 1.18 J/m², against a bar of 0.45 and 1.44 for predicting no change", "least_change_taken_as_resolved": "1.45 J/m²"}, "contact potential": {"bar": "missed, with an error in a change of 0.41 eV, against a bar of 0.30 and 0.82 for predicting no change", "least_change_taken_as_resolved": "0.45 eV"}}}, "warnings": ["Nothing tests how far the two crystals would react in time, or whether this interface could be grown. Other faces, endings or oxygen contents can give very different values."], "caution": "Some of these results are doubtful; see the notes after them.", "substrate": {"formula": "Ga", "space_group": "Cmce", "lattice_lengths_A": [4.465, 7.564, 4.483], "face": "(100)", "cells_in_the_ending": 1, "outer_planes_before_relaxing": "Ga₄, Ga₄ at 2.2 Å", "bare_work_function_eV": 4.46}, "film": {"formula": "Sb", "space_group": "R-3m", "lattice_lengths_A": [4.33, 4.33, 11.337], "face": "(0001)", "cells_in_the_ending": 1, "outer_planes_before_relaxing": "Sb, Sb at 1.5 Å", "note": "The lattice lengths are the unstrained crystal's, and the bare levels the strained film's.", "bare_work_function_eV": 4.48}, "fit": "2 cells of Sb(0001) on 1 of Ga(100), with [1-210] along [001], in 33.9 Å² and 40 atoms; the film is strained by +3.5% and +0.9% in the plane and −3.0% along its normal", "values": {"work_of_separation_J_per_m2": 0.63, "shortest_distance_across_A": 2.96, "contact_potential_eV": 0.02}, "standard_errors": {}, "definitions": {"work_of_separation_J_per_m2": "The energy to part the interface into two relaxed slabs, with the film still strained.", "shortest_distance_across_A": "The shortest distance between an atom of the substrate and one of the film.", "contact_potential_eV": "The film's work function less the substrate's, on the bare faces that join."}, "search": ["the learned potential PET-MAD, with D3's dispersion, relaxed 32 placings, and has a work of separation of 0.74 J/m² for this one", "Ga ends, before relaxing and in one cell of its face, in Ga₄, Ga₄ at 2.2 Å", "Sb ends, before relaxing and in one cell of its face, in Sb, Sb at 1.5 Å"], "other_endings": [], "bonding": "shortest distance across 2.96 Å (Sb–Ga, the film's atom first); contacts within 1.17 times their covalent radii and 0.7 Å of both atoms' shortest: Sb–Ga 11.8 per nm² at 2.96–2.97 Å", "structure": {"cell_A": [[4.483, 0.0, 0.0], [0.0, 7.564, 0.0], [0.0, 0.0, 40.32]], "symbols": "Ga Ga Ga Ga Ga Ga Ga Ga Ga Ga Ga Ga Ga Ga Ga Ga Ga Ga Ga Ga Ga Ga Ga Ga Sb Sb Sb Sb Sb Sb Sb Sb Sb Sb Sb Sb Sb Sb Sb Sb", "substrate_atoms": 24, "positions_from_the_learned_potential_A": [[2.02, 1.25, 7.2], [2.46, 6.3, 7.2], [4.26, 2.52, 7.2], [0.22, 5.03, 7.2], [1.79, 4.94, 9.46], [2.69, 2.62, 9.45], [4.04, 6.41, 9.45], [0.45, 1.16, 9.45], [1.86, 1.18, 11.67], [2.62, 6.38, 11.67], [4.11, 2.6, 11.67], [0.38, 4.96, 11.67], [1.9, 4.97, 13.86], [2.6, 2.6, 13.89], [4.12, 6.39, 13.89], [0.34, 1.19, 13.86], [1.86, 1.13, 16.02], [2.63, 6.34, 16.15], [4.09, 2.56, 16.15], [0.37, 4.91, 16.02], [1.87, 4.81, 18.25], [2.55, 2.39, 18.41], [4.16, 6.18, 18.4], [0.36, 1.03, 18.26], [2.22, 3.94, 33.12], [4.46, 2.7, 31.66], [2.22, 1.47, 29.38], [4.46, 0.23, 27.93], [4.46, 2.73, 25.74], [2.24, 1.44, 24.26], [2.27, 4.14, 22.17], [4.43, 2.8, 20.64], [4.46, 0.15, 33.12], [2.22, 6.48, 31.66], [4.46, 5.25, 29.38], [2.22, 4.01, 27.93], [2.22, 6.51, 25.74], [4.42, 5.23, 24.26], [4.42, 0.35, 22.17], [2.26, 6.58, 20.63]], "relaxed_positions_A": [[2.02, 1.25, 7.2], [2.46, 6.3, 7.2], [4.26, 2.52, 7.2], [0.22, 5.03, 7.2], [1.79, 4.94, 9.46], [2.69, 2.62, 9.45], [4.04, 6.41, 9.45], [0.45, 1.16, 9.45], [1.86, 1.18, 11.67], [2.62, 6.38, 11.67], [4.11, 2.6, 11.67], [0.38, 4.96, 11.67], [1.87, 4.96, 13.86], [2.63, 2.61, 13.9], [4.09, 6.39, 13.89], [0.37, 1.18, 13.86], [1.85, 1.16, 16.0], [2.64, 6.37, 16.17], [4.07, 2.59, 16.17], [0.39, 4.94, 16.0], [1.85, 4.83, 18.28], [2.55, 2.42, 18.39], [4.16, 6.2, 18.39], [0.38, 1.05, 18.28], [2.23, 3.86, 33.15], [4.47, 2.62, 31.69], [2.22, 1.39, 29.41], [4.47, 0.15, 27.96], [4.47, 2.65, 25.77], [2.24, 1.35, 24.26], [2.26, 4.13, 22.2], [4.43, 2.77, 20.65], [4.47, 0.07, 33.15], [2.23, 6.4, 31.69], [4.46, 5.17, 29.41], [2.22, 3.93, 27.96], [2.22, 6.43, 25.77], [4.45, 5.14, 24.26], [4.43, 0.34, 22.2], [2.27, 6.55, 20.65]], "largest_force_eV_per_A": 0.018}, "notes_on_the_results": {"warnings": ["Sb has few states at its Fermi level, which its faces, strain or doping can therefore move, and it's calculated without spin–orbit coupling."]}, "run_times": ["structure search with the learned potential PET-MAD and D3 (40 atoms): 75 s on 16 vCPUs (AMD EPYC).", "r²SCAN+rVV10 relaxation of a slab in our DFT code, 3 runs (16 to 40 atoms): 25 to 113 s each on 16 vCPUs (Intel Xeon).", "r²SCAN+rVV10 single point of a slab in our DFT code, 3 runs (16 to 40 atoms): 65 to 325 s each on 16 vCPUs (Intel Xeon)."]}